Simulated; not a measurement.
{"formula": "Ba(ClO3)2·H2O", "space_group": "C2/c", "property": "electric field gradients and quadrupole couplings", "method": {"name": "r²SCAN", "program": "dft", "known_error": "In our tests on 74 crystals, 83 quadrupole couplings of various elements lay typically 10% from the measured ones, and within 25% four times in five, though small ones can be far off."}, "notes": ["The gradients are for atoms at rest. Vzz is the tensor's principal value of largest size. A coupling is the size of eQVzz/h, for the isotope's tabulated quadrupole moment Q (Stone, IAEA, INDC(NDS)-0833, 2021). A site's number counts its element's sites in the structure's order.", "Our tests had no ²H. Where water or a CH₃, NH₃ or NH₄ group turns, a measured coupling is an average, and can be far smaller.", "The remaining notes are on the crystal's structure and ground state.", "The gap in r²SCAN is typically 20 to 30% too narrow, by our tests."], "values": {"sites": {"Ba": {"Vzz_1e21_V_per_m2": -5.36, "asymmetry": 0.77, "isotope": "137Ba", "quadrupole_coupling_size_MHz": 30.6, "highest_NQR_line_MHz": 16.7}, "H": {"Vzz_1e21_V_per_m2": 4.0, "asymmetry": 0.13, "isotope": "2H", "quadrupole_coupling_size_MHz": 0.276, "highest_NQR_line_MHz": 0.216}, "Cl": {"Vzz_1e21_V_per_m2": -29.0, "asymmetry": 0.0, "Vzz_axis": "at 67° to its shortest bond (to O)", "isotope": "35Cl", "quadrupole_coupling_size_MHz": 57.2, "highest_NQR_line_MHz": 28.6}, "O1": {"Vzz_1e21_V_per_m2": -15.2, "asymmetry": 0.77, "isotope": "17O", "quadrupole_coupling_size_MHz": 9.43, "highest_NQR_line_MHz": 2.59}, "O2": {"Vzz_1e21_V_per_m2": 18.7, "asymmetry": 0.14, "isotope": "17O", "quadrupole_coupling_size_MHz": 11.6, "highest_NQR_line_MHz": 3.46}, "O3": {"Vzz_1e21_V_per_m2": 19.0, "asymmetry": 0.15, "isotope": "17O", "quadrupole_coupling_size_MHz": 11.7, "highest_NQR_line_MHz": 3.51}, "O4": {"Vzz_1e21_V_per_m2": 19.1, "asymmetry": 0.08, "isotope": "17O", "quadrupole_coupling_size_MHz": 11.8, "highest_NQR_line_MHz": 3.55}}}, "structure": {"cell": {"a": 12.572, "b": 7.858, "c": 8.922, "beta": 131.6}, "sites": [["Ba", "4e", 0, 0.1441, 0.25], ["H", "8f", 0.0419, 0.2715, 0.8651], ["Cl", "8f", 0.1953, 0.4755, 0.6928], ["O", "4e", 0, 0.8008, 0.25], ["O", "8f", 0.1153, 0.3605, 0.1191], ["O", "8f", 0.1523, 0.0174, 0.6364], ["O", "8f", 0.191, 0.4106, 0.5306]], "relaxed_in": "r²SCAN", "starting_structure": "a measured one from the Crystallography Open Database"}, "ground_state": {"method": "r²SCAN", "program": "dft", "energy_above_hull_meV_per_atom": 97, "magnetic_order": "none"}, "notes_on_the_results": {"notes": ["Among the atoms of Cl, Vzz lies along 2 different directions.", "By Löwdin's projections, Cl's p orbital along the axis of Vzz holds 1.48 electrons, and the two across it 0.96 each on average. These counts move charge from anions to cations, so they compare only between sites with like neighbours, and to about 0.03 electron. In our tests such counts followed large changes of a gradient, but not always those of about 10%."]}, "run_times": {"this_property": ["r²SCAN single point with electric field gradients (24 atoms, 5×5×5 k-mesh): 10 s on 16 vCPUs (AMD EPYC).", "r²SCAN single point (24 atoms, 5×5×5 k-mesh): 9 s on 16 vCPUs (AMD EPYC).", "Together these used 5.1 vCPU-minutes."]}}